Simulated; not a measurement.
{"formula": "Fe2(SO4)3", "space_group": "R-3", "property": "electronic permittivity and Born charges", "method": {"name": "HSE06 perturbation theory, with the ions held, on the structure from r²SCAN+U (U = 2.5 eV on Fe), in its magnetic order", "program": "dft", "known_error": "In our tests of HSE06 on 15 magnetic insulators, beside four in which it gave no value or didn't finish, the electronic permittivity was typically 6% from the measured one, and no crystal's mean error was much over 10%, except in two compounds of Eu, whose values were 20 and 51% too high."}, "notes": ["The indices and the reflectance, at normal incidence, hold well below the gap and above the vibrations, and the polarisability is by Clausius and Mossotti's relation. A single permittivity is a mean over directions, and the single index and the reflectance follow from the mean electronic permittivity. The principal indices are listed lowest first, and the birefringence is their spread.", "Tensors have x along a and y in the plane of a and b, and a Born tensor is that of the atom at its site's listed position, with a row for each direction of the field. An element's sites are numbered in the structure's order.", "The structure's stability wasn't tested in HSE06.", "The remaining notes are on the crystal's structure and ground state.", "In our tests on oxides, the gap in r²SCAN with a U missed measured ones by 0.5 eV on average, and was about as often too wide as too narrow.", "r²SCAN+U can choose the wrong magnetic order, or give one to a crystal that really has none."], "structure": {"cell": {"a": 8.248, "c": 22.404}, "sites": [["Fe", "6c", 0, 0, 0.1443], ["Fe", "6c", 0, 0, 0.3498], ["S", "18f", 0.0027, 0.2904, 0.7493], ["O", "18f", 0.0113, 0.8051, 0.1939], ["O", "18f", 0.0335, 0.2069, 0.0899], ["O", "18f", 0.083, 0.2258, 0.7023], ["O", "18f", 0.0829, 0.2294, 0.3995]], "relaxed_in": "r²SCAN+U (U = 2.5 eV on Fe)", "starting_structure": "a measured one from the Crystallography Open Database"}, "values": {"electronic_permittivity": 3.07, "refractive_index": 1.75, "principal_refractive_indices": [1.751, 1.755, 1.755], "birefringence": 0.004, "reflectance_below_the_gap": 0.075, "electronic_polarisability_Å3_per_formula_unit": 21.5, "electronic_permittivity_tensor": [[3.08, 0, 0], [0, 3.08, 0], [0, 0, 3.07]], "born_charges_e": [{"site": "Fe1", "mean": 4.36, "tensor": [[4.31, -0.37, 0], [0.37, 4.31, 0], [0, 0, 4.47]]}, {"site": "Fe2", "mean": 4.27, "tensor": [[4.27, -0.61, 0], [0.61, 4.27, 0], [0, 0, 4.27]]}, {"site": "S", "mean": 4.56, "tensor": [[4.49, 0.46, 0.59], [-1.0, 4.71, -0.09], [0.57, 1.04, 4.49]]}, {"site": "O1", "mean": -1.85, "tensor": [[-1.21, 0.45, -0.68], [0.59, -1.92, 1.21], [-0.6, 0.88, -2.42]]}, {"site": "O2", "mean": -1.89, "tensor": [[-2.08, 1.07, -0.46], [1.17, -2.19, 0.68], [-0.76, 0.99, -1.41]]}, {"site": "O3", "mean": -1.78, "tensor": [[-1.5, 0.44, 0.6], [0.68, -1.74, -0.95], [0.7, -0.94, -2.12]]}, {"site": "O4", "mean": -1.92, "tensor": [[-1.45, 0.7, 0.4], [1.03, -2.84, -0.95], [0.71, -1.08, -1.46]]}]}, "measured": ["Measured: refractive index 1.775 (powder, at 589 nm)."], "ground_state": {"method": "r²SCAN+U", "program": "dft", "energy_above_hull_meV_per_atom": 0, "magnetic_order": "ferrimagnetic"}, "notes_on_the_results": {"notes": ["The remaining notes are on the crystal's structure and ground state.", "Its opposed Fe moments are equal, as in an antiferromagnet, and it counts as ferrimagnetic only because no symmetry relates their sites."]}, "run_times": {"this_property": ["HSE06 single point (34 atoms, 16 k-points, spin-polarised): 56 s on 16 vCPUs (AMD EPYC).", "HSE06 DFPT permittivity and Born charges with their ground state (34 atoms, 16 k-points, spin-polarised): 18 min on 32 vCPUs (AMD EPYC).", "Together these used 9.8 vCPU-hours."]}}